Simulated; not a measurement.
{"series": "Guests put into the same voids of amorphous Ta₃₉Al₁₄N₄₇, in which only the guest changes", "guest": "Bi", "host": "amorphous Ta₃₉Al₁₄N₄₇", "what": "One extra Bi atom, put in turn into each cell's roomiest void and the roomiest that lies 4.5 Å or more from that, and the lowest way that was found out of the place in which it comes to rest. That can be the site of a host atom, which it has pushed away. These are single hops, often uphill or with neighbours moving too, and not a path across the film.", "method": "Plane-wave PAW DFT in our DFT code, in neutral cells at the host's own lattice, with a Gaussian smearing of 0.1 eV and no vibrational terms. r²SCAN relaxed the atoms to about 0.025 eV/Å, and ran climbing-image elastic bands to 0.06, at the one k-point (¼, ¼, ¼) and without the program's default test that a top has only one unstable direction. Its energies are single points with a search for lower electronic states, on a shifted 2×2×2 mesh, with a smooth cutoff centred on 510 eV, and are extrapolated to no smearing. PBEsol and RPBE have the same structures, scaled to the host's volume in that functional, with no relaxation or search of their own, so a very low barrier can come out negative. They start from r²SCAN's state, or for a foreign guest from V to Ni afresh, with a moment on it.", "search": "The learned potential PET-MAD-S 1.6 let the guest fall, up to six times, to any lower state that it found within 2 Å or behind a barrier under 0.3 eV. It then pulled it in up to 16 directions until it rested in a well 2 Å or more away, and relaxed up to six of those paths. r²SCAN ran up to four of the lowest. From r²SCAN's start, another learned potential then made bands to up to 32 points around the guest, and r²SCAN ran up to three of the lowest. Where r²SCAN met a lower start, both searches proposed again from there, for up to six rounds in all. r²SCAN's lowest band from the last start that moves the guest 1.8 Å or more is given, with any that ends in a well preferred.", "definitions": "The solution energy is the cell's with the guest, less the host's and that of an atom of the guest's element. Where the host relaxed to a lower state once the guest was taken out, that state is the reference (host_settled_by_eV). The barrier is the path's top over its start, and the top over the element is the sum of those two. Any settling of the glass along the path counts in its top and end. An element's reference is its crystal, relaxed in each functional: rhombohedral Bi. A rate is (kT/h) exp(−barrier/kT), with that prefactor assumed, for a guest that is already at the start. It ignores the hop back, and so is no rate of diffusion. Neighbours lie within 0.45 Å of the sum of the two covalent radii. Charges and volumes are Bader's, and are null where the program warned of unstable basins at or beside the guest, and for Be, whose charges proved erratic. Moments are Hirshfeld's, and in a host that is otherwise no magnet a small one on the cell alone may be an artefact. atoms_near lists those within 3.6 Å of the guest, by their x, y and z from it in Å. band is at the one k-point, and gives each image's distance of the guest from its start in Å, and its energy in eV. Of the other bands, an unfinished one was usually stopped as too high, so its top is no saddle, and one to no well ends under 0.05 eV below its top. band's_warnings are the program's own codes. estimated_change_at_a_relaxed_volume_eV comes from the pressures and the bulk modulus, and isn't included in any value.", "lab_check": "This missed its check. It rests on three loose measurements of Cu's activation energy, with a mark of 25% on average. The last probably includes the energy of solution, and our mean top over the element is 58% under it. We found no value that we could use for amorphous Ta–N, Ta–Si–N, Ti–Si–N, W–N or a carbide. In 32 scored cases in metallic glasses the same barrier was on average 53% off, and too low in all. So these single hops' barriers and rates shouldn't be taken for those of long-range diffusion. No solution energy was checked.", "known_errors": "Sites differ, so in nitrides and carbides a case's mean solution energy has a standard error of about 0.24 eV (34% of its typical size), and its mean barrier one of 0.23 eV (18%). In other hosts those are 0.16 eV (26%) and 0.18 eV (16%). A missed path leaves a barrier too high, and a missed site leaves a solution energy too high and usually its barrier too low. A settling of the glass that no run exposed counts as binding, and leaves a solution energy too low. The later rounds of the search lowered the first round's top by over 0.1 eV in 161 of 791 voids. In 5% of hops the motion across the top is chiefly the host's, so the barrier of the guest's own step may differ. In 15 cases, a search twice as hard from another seed moved 90 solution energies by a mean of 0.24 eV (31% of their mean size): 22 down and 14 up by over 0.1 eV, and at worst by 2.0. It moved 88 barriers by a mean of 0.29 eV (22% of their mean size): 22 down and 24 up by over 0.1 eV, and at worst by 2.5. It moved those 15 cases' mean barriers by a mean of 0.16 eV (12% of their mean size). Going from the one k-point to the mesh moved 1309 barriers of voids and vacancies by a mean of 0.05 eV (5% of their mean size), and a 3×3×3 mesh then moved 16 voids' barriers by a mean of 0.02 eV (1% of their mean size). VASP's r²SCAN, on the same structures, differed from 23 barriers by a mean of 0.005 eV (0.5% of their mean size). The test of a top's order left 13 voids' barriers unchanged, 12 of them in metallic glasses. Three more, in trial cells of nitrides, gave no comparison, as the repeat found a lower start. No larger cell was tried.", "the_host": {"cells": "3 periodic cells with no surface, chosen from four or five for a low energy and no strong Bragg peak, though so small a cell can be partly ordered or demixed. Learned potentials quenched them from the melt (NEP89, under 1 GPa, at about 500 and 600 K/ps; PET-MAD-S 1.6 at about 200 K/ps), with springs to keep hot anions from pairing. The learned PET-MAD-S 1.6 annealed each briefly and kept whichever of 430 or more local disturbances, swaps of unlike atoms among them, lowered it, and r²SCAN relaxed it to about zero stress. Such a glass can still settle further, and a deposited film can be more porous, less pure or crystalline.", "atoms_in_a_cell": {"Al": 16, "N": 52, "Ta": 44}, "in_r²SCAN_without_spin": {"density_g_cm3": 11.05, "one_cell's_rough_bulk_modulus_GPa": 220, "states_at_the_Fermi_level_per_eV_and_atom": 0.23}}, "over_the_voids": {"solution_energy_eV": {"count": 6, "mean": {"r²SCAN": 2.83, "PBEsol": 2.51, "RPBE": 2.79}, "r²SCAN's_range": [1.57, 4.45], "r²SCAN's_standard_error": 0.45, "methods'_agreement_beyond_0.05_eV": {"on_each_member's_sign": {"agree": 6, "disagree": 0}, "on_each_pair's_order": {"agree": 14, "disagree": 1}}}, "barrier_eV": {"count": 5, "mean": {"r²SCAN": 4.0, "PBEsol": 3.81, "RPBE": 3.57}, "r²SCAN's_range": [2.03, 9.21], "r²SCAN's_standard_error": 1.33, "methods'_agreement_beyond_0.05_eV": {"on_each_member's_sign": {"agree": 5, "disagree": 0}, "on_each_pair's_order": {"agree": 9, "disagree": 0, "too_close_to_tell": 1}}}, "top_over_the_element_eV": {"count": 5, "mean": {"r²SCAN": 6.66, "PBEsol": 6.19, "RPBE": 6.21}, "r²SCAN's_range": [4.48, 10.78], "r²SCAN's_standard_error": 1.1, "methods'_agreement_beyond_0.05_eV": {"on_each_member's_sign": {"agree": 5, "disagree": 0}, "on_each_pair's_order": {"agree": 9, "disagree": 0, "too_close_to_tell": 1}}}}, "voids": [{"cell": 1, "took_the_site_of_a_host_atom": "Ta", "no_barrier": "The search confirmed no path to another well. That sets no bound on its barrier.", "solution_energy_eV": {"r²SCAN": 3.66, "PBEsol": 3.12, "RPBE": 3.53}, "in_r²SCAN": {"start's_distance_from_the_void_Å": 2.8, "at_the_start": {"neighbours": {"Al": {"count": 1, "shortest_Å": 2.71, "mean_Å": 2.71}, "Ta": {"count": 7, "shortest_Å": 2.94, "mean_Å": 3.12}}, "charge_e": null, "moment_μB": 0.0, "atoms_near": "Al -0.15 1.09 -2.48; Ta -1.28 -2.60 -0.51; Ta -2.64 0.87 1.10; N 1.36 1.30 2.34; Ta 0.32 -2.39 1.95; Ta 1.94 2.38 0.55; Ta -0.23 0.09 3.13; Ta 2.59 -0.37 1.81; N -1.43 1.70 2.51; N 0.17 -2.62 -2.09; N -3.15 0.79 -0.86; Ta 1.52 -2.97 -0.61; N 2.30 -2.26 1.15; N 1.10 0.01 -3.27"}, "host_atoms_displaced_over_1_Å_at_the_start": {"Al": 1, "N": 2, "Ta": 1}, "rise_in_the_cell's_pressure_on_insertion_GPa": 4.29, "estimated_change_at_a_relaxed_volume_eV": {"solution_energy": -0.33}}}, {"cell": 1, "solution_energy_eV": {"r²SCAN": 4.45, "PBEsol": 3.89, "RPBE": 4.1}, "barrier_eV": {"r²SCAN": 2.03, "PBEsol": 1.71, "RPBE": 1.81}, "top_over_the_element_eV": {"r²SCAN": 6.48, "PBEsol": 5.6, "RPBE": 5.91}, "end_over_start_eV": {"r²SCAN": 1.14, "PBEsol": 1.15, "RPBE": 1.02}, "log10_of_the_hop's_rate_per_s": {"100 °C": {"r²SCAN": -14.5, "PBEsol": -10.2, "RPBE": -11.6, "spread": 4.3}, "400 °C": {"r²SCAN": -2.0, "PBEsol": 0.4, "RPBE": -0.4, "spread": 2.4}}, "in_r²SCAN": {"start's_distance_from_the_void_Å": 2.5, "at_the_start": {"neighbours": {"Al": {"count": 4, "shortest_Å": 2.78, "mean_Å": 2.88}, "N": {"count": 1, "shortest_Å": 2.64, "mean_Å": 2.64}, "Ta": {"count": 3, "shortest_Å": 2.73, "mean_Å": 3.03}}, "charge_e": -0.53, "volume_Å³": 27.4, "moment_μB": 0.0, "atoms_near": "N 0.40 -0.29 2.59; Ta 2.51 -0.45 -0.98; Al 2.12 -0.41 1.75; Al 0.32 2.66 -0.99; Al -1.45 -1.14 -2.22; N -2.62 -0.04 -1.23; Ta 0.33 1.93 2.19; Al -0.74 -1.73 2.33; N -2.36 -1.02 1.75; N -0.40 1.87 -2.46; Al -2.08 1.68 -1.75; N -1.50 2.90 -0.42; Al -3.29 -0.01 0.50; N -0.44 -2.83 -1.76; Ta 2.51 2.26 0.56"}, "host_atoms_displaced_over_1_Å_at_the_start": {"Al": 1, "N": 5, "Ta": 1}, "rise_in_the_cell's_pressure_on_insertion_GPa": 5.53, "estimated_change_at_a_relaxed_volume_eV": {"solution_energy": -0.56, "barrier": -0.19}, "at_the_top": {"neighbours": {"Al": {"count": 4, "shortest_Å": 2.67, "mean_Å": 2.78}, "Ta": {"count": 3, "shortest_Å": 2.58, "mean_Å": 3.03}}, "charge_e": -0.87, "volume_Å³": 28.8, "moment_μB": 0.0, "atoms_near": "Ta 1.88 0.36 1.72; Al 1.77 0.78 -1.85; Al -1.10 0.03 -2.48; Al -2.15 -1.69 -0.33; N -1.56 1.76 -1.71; Al -2.37 1.81 -0.03; N 1.53 -1.91 1.78; N -3.04 0.02 -0.07; N -1.20 -2.73 0.92; Ta -0.76 1.56 2.60; N -1.55 -1.79 -2.09; N 0.64 0.12 -3.11; N -1.11 2.93 0.83; N -0.95 -0.52 3.07; N 1.22 2.25 2.17; Ta -0.11 3.13 -1.27"}, "moving_most_across_the_top": "Al, 2.7 Å from the guest", "at_the_end": {"neighbours": {"Al": {"count": 4, "shortest_Å": 2.63, "mean_Å": 2.76}, "Ta": {"count": 3, "shortest_Å": 2.66, "mean_Å": 2.94}}, "charge_e": -1.18, "volume_Å³": 30.5, "moment_μB": 0.0}, "jump_Å": 2.66, "neighbours_left_behind": 6, "other_atoms_that_moved_over_1_Å": ["N 2.5", "Al 1.4", "Al 1.0"], "band": [[0.0, 0.0], [0.1, 0.22], [0.1, 0.32], [0.1, 0.64], [0.5, 0.75], [1.1, 1.32], [1.9, 1.68], [2.3, 2.08], [2.4, 1.92], [2.5, 1.87], [2.7, 1.21]], "other_bands'_tops_eV": ["2.78 (unfinished)", "2.91 (unfinished)", "5.51 (unfinished)"], "moved_with_spin": false, "rise_in_the_cell's_pressure_from_start_to_top_GPa": 0.84}}, {"cell": 2, "solution_energy_eV": {"r²SCAN": 1.57, "PBEsol": 1.15, "RPBE": 1.5}, "barrier_eV": {"r²SCAN": 9.21, "PBEsol": 9.23, "RPBE": 8.58}, "top_over_the_element_eV": {"r²SCAN": 10.78, "PBEsol": 10.38, "RPBE": 10.08}, "end_over_start_eV": {"r²SCAN": 7.75, "PBEsol": 7.58, "RPBE": 6.92}, "log10_of_the_hop's_rate_per_s": {"100 °C": {"r²SCAN": -111.5, "PBEsol": -111.8, "RPBE": -102.9, "spread": 8.9}, "400 °C": {"r²SCAN": -55.8, "PBEsol": -55.9, "RPBE": -51.1, "spread": 4.8}}, "in_r²SCAN": {"start's_distance_from_the_void_Å": 1.6, "at_the_start": {"neighbours": {"Al": {"count": 1, "shortest_Å": 2.9, "mean_Å": 2.9}, "Ta": {"count": 6, "shortest_Å": 2.74, "mean_Å": 3.03}}, "charge_e": -0.84, "volume_Å³": 29.1, "moment_μB": 0.0, "atoms_near": "Ta 1.03 -1.30 -2.18; Ta 0.69 -0.90 2.63; N -0.93 -1.76 -2.07; Al -1.06 1.28 2.38; Ta 1.83 1.74 1.62; Ta -3.02 0.42 -0.05; N -0.38 2.76 1.41; Ta -1.50 -2.34 1.46; N 2.52 -0.13 2.11; Al -0.99 3.16 -0.37; N -1.37 -0.60 3.01; Ta 2.74 1.11 -1.61; N -0.26 2.69 -2.12; N -2.74 0.08 -2.08; N 2.07 2.93 -0.14; N 3.20 -0.92 -1.37"}, "host_atoms_displaced_over_1_Å_at_the_start": {"N": 3}, "rise_in_the_cell's_pressure_on_insertion_GPa": 3.97, "estimated_change_at_a_relaxed_volume_eV": {"solution_energy": -0.24, "barrier": -0.76}, "at_the_top": {"neighbours": {"Al": {"count": 3, "shortest_Å": 2.45, "mean_Å": 2.84}, "N": {"count": 2, "shortest_Å": 2.27, "mean_Å": 2.45}, "Ta": {"count": 4, "shortest_Å": 2.62, "mean_Å": 2.76}}, "charge_e": -0.3, "volume_Å³": 23.4, "moment_μB": 0.0, "cell's_moment_μB": 0.4, "atoms_near": "N 0.16 0.79 -2.13; Al 1.93 -0.09 1.50; Ta -2.58 -0.31 0.27; Ta -0.64 -1.69 -1.89; N -1.47 -1.54 1.54; Ta -0.05 1.91 1.99; N 2.62 0.96 -0.04; Al 1.84 1.53 -1.73; N 1.41 -2.04 1.67; N 0.62 0.08 2.97; Ta -1.73 1.43 -2.06; Al -0.16 -1.61 2.69; N -2.54 -1.07 -1.75; N -0.64 -3.30 -0.66; N 0.13 3.50 0.77"}, "moving_most_across_the_top": "the guest", "at_the_end": {"neighbours": {"Al": {"count": 1, "shortest_Å": 2.91, "mean_Å": 2.91}, "N": {"count": 1, "shortest_Å": 2.47, "mean_Å": 2.47}, "Ta": {"count": 6, "shortest_Å": 2.59, "mean_Å": 3.03}}, "charge_e": -0.27, "volume_Å³": 23.6, "moment_μB": 0.0}, "jump_Å": 5.25, "neighbours_left_behind": 6, "other_atoms_that_moved_over_1_Å": ["Ta 1.9"], "band": [[0.0, 0.0], [0.1, 2.87], [0.2, 3.19], [1.1, 7.01], [2.8, 8.18], [3.4, 9.26], [4.3, 8.18], [4.4, 7.2], [4.5, 6.41], [4.5, 6.77], [5.2, 7.65]], "band's_warnings": ["neb_end_point"], "moved_with_spin": false, "rise_in_the_cell's_pressure_from_start_to_top_GPa": 3.63}}, {"cell": 2, "solution_energy_eV": {"r²SCAN": 3.07, "PBEsol": 2.85, "RPBE": 3.05}, "barrier_eV": {"r²SCAN": 3.45, "PBEsol": 3.15, "RPBE": 2.91}, "top_over_the_element_eV": {"r²SCAN": 6.52, "PBEsol": 6.01, "RPBE": 5.95}, "end_over_start_eV": {"r²SCAN": 2.9, "PBEsol": 2.5, "RPBE": 2.38}, "log10_of_the_hop's_rate_per_s": {"100 °C": {"r²SCAN": -33.7, "PBEsol": -29.7, "RPBE": -26.4, "spread": 7.3}, "400 °C": {"r²SCAN": -12.7, "PBEsol": -10.4, "RPBE": -8.6, "spread": 4.1}}, "in_r²SCAN": {"start's_distance_from_the_void_Å": 1.9, "at_the_start": {"neighbours": {"Al": {"count": 3, "shortest_Å": 2.67, "mean_Å": 2.75}, "Ta": {"count": 4, "shortest_Å": 2.85, "mean_Å": 3.06}}, "charge_e": null, "moment_μB": 0.0, "atoms_near": "Al -2.33 -1.11 0.68; Al -0.17 -2.46 -1.09; Ta 1.28 2.51 0.41; Al 1.58 -0.61 2.34; Ta -0.77 2.16 -1.83; N 1.27 2.06 -1.74; Ta 0.94 -0.57 -2.80; N -0.96 2.96 0.03; N 2.20 1.16 1.95; N 2.76 -1.30 1.03; N -0.92 -1.69 -2.59; N 0.34 -1.98 2.68; N -3.18 0.63 0.93; N 1.56 -2.46 -1.71; Ta -2.20 -0.08 -2.64; Al -2.61 2.35 0.60"}, "host_atoms_displaced_over_1_Å_at_the_start": {"Al": 2, "N": 2}, "rise_in_the_cell's_pressure_on_insertion_GPa": 3.79, "estimated_change_at_a_relaxed_volume_eV": {"solution_energy": -0.22, "barrier": -0.47}, "at_the_top": {"neighbours": {"Al": {"count": 2, "shortest_Å": 2.43, "mean_Å": 2.61}, "Ta": {"count": 4, "shortest_Å": 2.68, "mean_Å": 2.98}}, "charge_e": -0.78, "volume_Å³": 28.2, "moment_μB": 0.0, "atoms_near": "Al -1.58 0.45 -1.80; Ta -0.78 0.30 2.55; N 1.35 -0.60 2.30; Al 2.28 -1.33 0.87; N 2.21 -1.36 -1.33; Ta -1.29 -2.54 0.89; Ta -2.98 0.30 0.44; N 1.55 2.24 -1.48; N -1.19 2.22 -1.92; Ta 1.98 0.48 -2.51; N 0.99 -2.92 1.16; Al -1.26 -2.61 -1.73; N 3.31 0.34 0.81"}, "moving_most_across_the_top": "the guest", "at_the_end": {"neighbours": {"Al": {"count": 3, "shortest_Å": 2.68, "mean_Å": 2.88}, "Ta": {"count": 4, "shortest_Å": 2.9, "mean_Å": 2.98}}, "charge_e": null, "moment_μB": 0.0, "cell's_moment_μB": 0.3}, "jump_Å": 4.18, "neighbours_left_behind": 6, "other_atoms_that_moved_over_1_Å": ["Al 2.4", "N 2.1", "Al 1.9", "Al 1.3", "N 1.2", "Al 1.2"], "band": [[0.0, 0.0], [0.2, 0.5], [0.5, 1.52], [0.6, 1.23], [1.6, 1.55], [3.9, 3.45], [4.2, 2.97]], "other_bands'_tops_eV": ["3.76", "5.40"], "moved_with_spin": false, "rise_in_the_cell's_pressure_from_start_to_top_GPa": 2.59}}, {"cell": 3, "solution_energy_eV": {"r²SCAN": 1.82, "PBEsol": 2.13, "RPBE": 2.19}, "barrier_eV": {"r²SCAN": 3.23, "PBEsol": 3.07, "RPBE": 2.72}, "top_over_the_element_eV": {"r²SCAN": 5.05, "PBEsol": 5.2, "RPBE": 4.91}, "end_over_start_eV": {"r²SCAN": 2.57, "PBEsol": 2.69, "RPBE": 2.11}, "log10_of_the_hop's_rate_per_s": {"100 °C": {"r²SCAN": -30.7, "PBEsol": -28.6, "RPBE": -23.8, "spread": 6.9}, "400 °C": {"r²SCAN": -11.0, "PBEsol": -9.9, "RPBE": -7.2, "spread": 3.8}}, "in_r²SCAN": {"start's_distance_from_the_void_Å": 1.2, "at_the_start": {"neighbours": {"Ta": {"count": 8, "shortest_Å": 2.77, "mean_Å": 3.06}}, "charge_e": -0.43, "volume_Å³": 24.7, "moment_μB": 0.0, "atoms_near": "N 2.52 0.13 0.90; N -2.26 1.49 0.22; Ta -0.96 -1.93 1.74; Ta 1.12 1.14 2.31; Ta -2.79 -0.31 -0.82; Ta 1.07 1.98 -1.99; Ta 2.81 0.00 -1.12; Ta 2.13 -1.79 1.43; N 1.55 0.06 -2.77; N -0.91 -3.05 -0.34; Al 1.03 -2.88 -1.04; N 0.32 3.21 -0.59; Al -1.36 3.01 -0.12; Ta -2.40 0.55 2.23; N -0.85 1.44 -2.88; N -2.03 -1.13 -2.41; N -2.97 -1.21 1.10; Ta -0.37 -0.45 -3.41"}, "host_atoms_displaced_over_1_Å_at_the_start": {"N": 6}, "rise_in_the_cell's_pressure_on_insertion_GPa": 3.23, "estimated_change_at_a_relaxed_volume_eV": {"solution_energy": -0.2, "barrier": -0.61}, "at_the_top": {"neighbours": {"Al": {"count": 1, "shortest_Å": 3.09, "mean_Å": 3.09}, "Ta": {"count": 4, "shortest_Å": 2.67, "mean_Å": 2.87}}, "charge_e": null, "moment_μB": 0.0, "atoms_near": "Ta 2.13 1.13 1.14; Ta 0.33 -2.67 -0.15; Ta -2.41 1.21 0.71; N -2.71 -0.87 -0.46; N -1.96 1.71 -1.33; Al -0.09 2.02 2.34; N 3.09 0.03 -0.45; Ta -2.37 -0.17 -2.32; N -1.50 -3.09 0.90"}, "moving_most_across_the_top": "the guest", "at_the_end": {"neighbours": {"Al": {"count": 2, "shortest_Å": 2.75, "mean_Å": 2.83}, "Ta": {"count": 5, "shortest_Å": 2.71, "mean_Å": 2.96}}, "charge_e": -1.01, "volume_Å³": 30.3, "moment_μB": 0.0}, "jump_Å": 2.67, "neighbours_left_behind": 5, "other_atoms_that_moved_over_1_Å": ["N 2.1", "Ta 1.2"], "band": [[0.0, 0.0], [0.0, 0.91], [0.1, 0.7], [0.1, 0.35], [0.1, 0.52], [0.1, 0.81], [0.1, 1.24], [0.4, 1.85], [1.5, 3.18], [2.3, 2.83], [2.7, 2.63]], "other_bands'_tops_eV": ["4.89", "4.80 (unfinished)"], "proposed_paths_that_gave_no_band": 1, "moved_with_spin": false, "rise_in_the_cell's_pressure_from_start_to_top_GPa": 3.25}}, {"cell": 3, "solution_energy_eV": {"r²SCAN": 2.41, "PBEsol": 1.89, "RPBE": 2.37}, "barrier_eV": {"r²SCAN": 2.08, "PBEsol": 1.88, "RPBE": 1.83}, "top_over_the_element_eV": {"r²SCAN": 4.48, "PBEsol": 3.78, "RPBE": 4.2}, "end_over_start_eV": {"r²SCAN": 1.9, "PBEsol": 1.82, "RPBE": 1.71}, "log10_of_the_hop's_rate_per_s": {"100 °C": {"r²SCAN": -15.2, "PBEsol": -12.6, "RPBE": -11.8, "spread": 3.4}, "400 °C": {"r²SCAN": -2.4, "PBEsol": -1.0, "RPBE": -0.5, "spread": 1.9}}, "in_r²SCAN": {"start's_distance_from_the_void_Å": 2.4, "at_the_start": {"neighbours": {"Al": {"count": 1, "shortest_Å": 2.74, "mean_Å": 2.74}, "Ta": {"count": 7, "shortest_Å": 2.74, "mean_Å": 3.04}}, "charge_e": -0.64, "volume_Å³": 26.2, "moment_μB": 0.0, "cell's_moment_μB": 0.4, "atoms_near": "Ta 2.36 1.24 0.62; Al -2.05 -1.33 1.25; N -1.20 2.39 -0.61; Ta -0.19 -2.71 -0.44; Ta -0.32 1.68 -2.37; Ta 2.17 -1.72 1.26; N 1.33 0.16 -2.75; N 2.05 0.10 2.29; Ta -0.34 -1.13 -2.85; Al -2.46 1.86 0.62; N -2.27 -0.42 -2.20; N -3.11 0.17 0.73; Ta 2.59 -1.08 -1.54; N 1.48 2.80 -0.51; N 1.03 -2.61 -2.07; Ta -0.03 3.42 0.95; N -2.60 -2.41 -0.27"}, "host_atoms_displaced_over_1_Å_at_the_start": {"N": 5, "Ta": 3}, "rise_in_the_cell's_pressure_on_insertion_GPa": 2.51, "estimated_change_at_a_relaxed_volume_eV": {"solution_energy": -0.12, "barrier": -0.11}, "at_the_top": {"neighbours": {"Al": {"count": 3, "shortest_Å": 2.64, "mean_Å": 2.88}, "Ta": {"count": 6, "shortest_Å": 2.94, "mean_Å": 3.13}}, "charge_e": null, "moment_μB": 0.0, "cell's_moment_μB": 0.5, "atoms_near": "Al -1.95 -1.68 -0.62; N 2.59 -0.15 0.52; Ta 1.63 -1.20 2.13; Ta 2.51 0.86 -1.27; N -1.62 2.48 0.24; Ta 1.97 1.62 1.55; Al -2.27 1.48 -1.25; Al 0.05 -2.96 0.59; Ta 2.36 -1.96 -0.55; Ta 0.16 3.04 -0.97; N -3.00 -0.18 -1.15; N -0.98 1.90 -2.45"}, "moving_most_across_the_top": "N, 6.6 Å from the guest", "at_the_end": {"neighbours": {"Al": {"count": 3, "shortest_Å": 2.78, "mean_Å": 2.97}, "Ta": {"count": 7, "shortest_Å": 2.83, "mean_Å": 3.19}}, "charge_e": null, "moment_μB": 0.0, "cell's_moment_μB": 0.6}, "jump_Å": 2.55, "neighbours_left_behind": 4, "other_atoms_that_moved_over_1_Å": ["N 2.0", "N 1.5"], "band": [[0.0, 0.0], [0.1, 0.47], [0.1, 1.2], [0.1, 0.83], [0.8, 1.02], [1.7, 0.89], [1.8, 1.37], [1.8, 1.78], [1.9, 1.98], [2.1, 1.86], [2.5, 1.85]], "other_bands'_tops_eV": ["2.14 (unfinished)", "4.60 (unfinished)"], "proposed_paths_that_gave_no_band": 1, "moved_with_spin": false, "rise_in_the_cell's_pressure_from_start_to_top_GPa": 0.92}}], "run_times": ["a search for paths on the learned potential PET-MAD-S 1.6 (113 atoms): 7,222 s on 16 vCPUs (AMD EPYC).", "r²SCAN relaxations and elastic bands in our DFT code, for a guest in a void, 19 runs (113 atoms): 13 to 185 s each on one H100.", "searches for saddles and their ends with a learned potential, and not DFT, 9 runs (113 atoms): 19 to 124 s each on one shared H100.", "a search for paths on the learned potential PET-MAD-S 1.6, 8 runs (113 atoms): 744 to 2,325 s each on 4 vCPUs (AMD EPYC).", "searches for lower electronic states, and single points in r²SCAN, PBEsol and RPBE, in our DFT code, 6 runs (113 atoms): 42 to 198 s each on one H100.", "r²SCAN relaxation of an element's crystal in our DFT code (2 atoms): 18 s on 8 vCPUs (AMD EPYC).", "PBEsol relaxation of an element's crystal in our DFT code (2 atoms): 12 s on 8 vCPUs (AMD EPYC).", "RPBE relaxation of an element's crystal in our DFT code (2 atoms): 13 s on 8 vCPUs (AMD EPYC).", "searches for lower electronic states, and single points in r²SCAN, PBEsol and RPBE, in our DFT code, 3 runs (112 atoms): 40 to 44 s each on one H200."]}